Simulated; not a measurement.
{"formula": "Rb2MnGeBr6", "space_group": "Fm-3m", "property": "effective masses", "method": {"name": "r²SCAN+U+rVV10 without spin–orbit coupling or phonons, as the bare bands' conductivity masses, averaged over each edge's carriers at 300 K", "program": "The DFT code and BoltzTraP2 26.3.1", "known_error": "We have no test on magnets, whose masses depend strongly on the functional and the U."}, "notes": ["The distance to the next band is the least at one k-point, among the states within 0.1 eV of the edge.", "The masses are averaged over magnetic domains.", "The moments are held in their order, which a real crystal may have lost at 300 K. Another order, even of nearly the same energy, can halve or double a heavy mass.", "These masses can depend strongly on the U, and with the same U two codes differed by a quarter in one of our tests. Real carriers in such a crystal may hop as small polarons, which are left out.", "The remaining notes are on the crystal's structure and ground state.", "In our tests on five chlorides and bromides, the gap in r²SCAN with a U was up to 1.5 eV too narrow.", "r²SCAN+U+rVV10 can choose the wrong magnetic order, or give one to a crystal that really has none."], "values": {"electron_mass_mₑ": 0.36, "electron_density_of_states_mass_mₑ": 0.83, "effective_density_of_conduction_states_at_300_K_per_cm3": 1.9e+19, "distance_to_the_next_conduction_band_of_its_spin_eV": 0.68, "hole_mass_mₑ": 1.2, "hole_density_of_states_mass_mₑ": 2.4, "effective_density_of_valence_states_at_300_K_per_cm3": 9.1e+19, "distance_to_the_next_valence_band_of_its_spin_eV": 0.35}, "structure": {"cell": {"a": 10.8}, "sites": [["Rb", "8c", 0.25, 0.25, 0.25], ["Mn", "4a", 0, 0, 0], ["Ge", "4b", 0.5, 0.5, 0.5], ["Br", "24e", 0.2459, 0, 0]], "relaxed_in": "r²SCAN+U+rVV10 (U = 1.7 eV on Mn)", "starting_structure": "a calculated one from the Alexandria database"}, "ground_state": {"method": "r²SCAN+U+rVV10", "program": "dft", "energy_above_hull_meV_per_atom": 36, "magnetic_order": "antiferromagnetic"}, "notes_on_the_results": {"notes": ["The magnetic cell is twice as large as the crystal's primitive cell. That folds the bands, so the next band can be the same one, brought from another wavevector."]}, "run_times": {"this_property": ["r²SCAN+U+rVV10 single point with band energies, 6 runs (20 atoms, 64 k-points, spin-polarised): from 19 s (bands at 16 k-points) to 2.3 min (bands at 254 k-points) on 16 vCPUs (Intel Xeon), summing to 8.7 min.", "BoltzTraP2, band interpolation and Boltzmann transport (20 atoms, 6 bands, 458 irreducible k-points): 6 s on 4 vCPUs (AMD EPYC).", "Together these used 2.3 vCPU-hours."]}}